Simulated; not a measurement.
{"formula": "Pb2HgO2F2", "space_group": "C2/m", "property": "relaxed structure and formation energy", "method": {"name": "r²SCAN", "program": "dft", "known_error": "On layered and molecular crystals in our tests, it missed measured formation enthalpies by 0.09 eV per atom on average, and without dispersion forces made volumes 4% too large. Its competing phases and elements may have used any of our builds. Put on one zero, their energies agreed within 0.13 meV per atom in nine of ten, but about one magnetic run in fifty ended in another state."}, "notes": ["DFT took every step of the relaxation. No distortion of lower symmetry was looked for, except any that an order of spins or orbitals brings, so the crystal may be unstable against one.", "The values with spin–orbit coupling rest on a further run, with no atom moved. All the others leave it out. In our tests on four compounds of Pb, formation energies lay 0.12 eV per atom below measured enthalpies on average without the coupling, and 0.03 below with it.", "The hull is built from a list of measured and predicted phases of these elements, in the same method. Most of those were relaxed by a learned potential and then loosely by DFT, which in a few left the potential's cell as it was.", "Without spin–orbit coupling, which lowers free atoms of Tl, Pb, Bi and Po, the cohesive energy is too high.", "The formation energy is relative to fcc Pb, solid Hg, O₂ molecules and F₂ molecules.", "Our list of phases has no other structure of this formula, so none was compared.", "The gap in r²SCAN is typically 20 to 30% too narrow, by our tests.", "With spin–orbit coupling a gap in r²SCAN is usually too narrow, so it needn't be nearer the real one than the gap without."], "caution": "Some of these results are doubtful; see the notes after them.", "structure": {"cell": {"a": 12.142, "b": 3.716, "c": 6.784, "beta": 122.18}, "sites": [["Pb", "4i", 0.194, 0, 0.7028], ["Hg", "2a", 0, 0, 0], ["O", "4i", 0.1839, 0, 0.0743], ["F", "4i", 0.3625, 0, 0.6362]], "relaxed_in": "r²SCAN", "before_relaxation": {"source": "a calculated one from the Open Quantum Materials Database", "space_group": "C2/m", "cell": {"a": 11.884, "b": 3.698, "c": 6.73, "beta": 123.19}, "sites": [["Pb", "4i", 0.1691, 0, 0.702], ["Hg", "2a", 0, 0, 0], ["O", "4i", 0.1922, 0, 0.0816], ["F", "4i", 0.4378, 0, 0.6525]]}}, "values": {"formation_energy_eV_per_atom": -1.577, "energy_above_hull_meV_per_atom": 0, "cohesive_energy_eV_per_atom": 3.51, "band_gap_eV": 2.81, "gap_is_direct": false, "least_direct_gap_eV": 3.07, "density_g_per_cm3": 8.78, "volume_Å3_per_atom": 18.51, "magnetic_order": "none", "formation_energy_with_spin_orbit_eV_per_atom": -1.492, "band_gap_with_spin_orbit_eV": 2.7, "least_direct_gap_with_spin_orbit_eV": 2.94, "dimensions_of_bonding": 2, "is_polar": false, "nearest_neighbours_Å": {"Hg–O": 2.01, "Pb–F": 2.32}, "neighbours": {"Pb": "3 F (1 at 2.32 and 2 at 2.74 Å) and 3 O (2 at 2.36 and 1 at 2.59 Å)", "Hg": "2 O at 2.01 Å (180° apart)", "O": "1 Hg at 2.01 Å and 3 Pb (2 at 2.36 and 1 at 2.59 Å)", "F": "3 Pb (1 at 2.32 and 2 at 2.74 Å)"}, "shortest_distances_of_other_pairs_Å": {"Pb–Hg": 3.65, "Pb–Pb": 3.72, "Hg–Hg": 3.72}, "lowest_mixture_of_other_formulas": [{"formula": "Pb2OF2", "space_group": "P4_2/nmc", "share_of_atoms": 0.714, "formation_energy_eV_per_atom": -2.046, "structure_is_from": "the Materials Project"}, {"formula": "HgO", "space_group": "Pnma", "share_of_atoms": 0.286, "formation_energy_eV_per_atom": -0.403, "structure_is_from": "the Materials Project"}], "energy_above_that_mixture_meV_per_atom": 0}, "notes_on_the_results": {"notes": ["The crystal's relaxation moved far from the starting structure.", "Through its 3 O and 3 F, Pb shares edges with 6 Pb. That count leaves out Hg.", "The strongest bonds, judged by their lengths, form layers, and the shortest contact between those is Pb–F at 2.74 Å. The longer bonds between the layers would make it count as three-dimensional if all were about 0.1 Å shorter, so calling it layered says little about how firmly the layers hold.", "Started from a learned potential's guess instead, DFT relaxes the crystal into another form, which isn't clearly lower.", "The relaxed crystal is itself among the listed phases, one from Alexandria.", "No moments survive from a start with parallel spins.", "The band gap is indirect, from the zone-boundary point k = (1, 0, −0.5) to a point near k = (0.45, 0, −0.51). The least direct gap lies at a point near k = (0.6, 0, −0.48). Here k is in the reciprocal axes of the conventional cell."]}, "run_times": {"relaxation_and_ground_state": ["The learned potential PET-MAD, first guess at the structure, which DFT may not use (7 atoms): 9 s on 4 vCPUs (AMD EPYC).", "r²SCAN single point, 3 runs (7 atoms): from 6 s (48 k-points) to 18 s (81 k-points, spin-polarised) on 4 vCPUs (Intel Xeon), summing to 40 s.", "r²SCAN relaxation, 4 runs (7 atoms): from 10 s (48 k-points, 4 steps) to 27 s (81 k-points, 9 steps) on 4 vCPUs (Intel Xeon), summing to 77 s.", "r²SCAN relaxation, 2 runs (7 atoms, 288 k-points, 2 steps): 4 s each on 16 vCPUs (AMD EPYC).", "r²SCAN single point with band energies, 3 runs (7 atoms, 72 k-points): from 4 s (bands at 17 k-points) to 7 s (bands at 11 k-points) on 4 vCPUs, summing to 18 s.", "r²SCAN+SOC single point with band energies (7 atoms, 48 k-points, bands at 14 k-points): 11 s on 4 vCPUs (Intel Xeon).", "r²SCAN+SOC single point with band energies (7 atoms, 48 k-points, with a search for the band edges over many further k-points): 13 s on 16 vCPUs (Intel Xeon).", "Together these used 16 vCPU-minutes."]}}